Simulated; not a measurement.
{"formula": "CsPuSnSe3", "space_group": "P2_1/m", "property": "effective masses", "method": {"name": "r²SCAN+rVV10 without spin–orbit coupling or phonons, as the bare bands' conductivity masses, averaged over each edge's carriers at 300 K", "program": "The DFT code and BoltzTraP2 26.3.1", "known_error": "We have no test on magnets or on bands as narrow as its electrons', whose masses depend strongly on the functional, and whose real carriers often hop as small polarons."}, "notes": ["A carrier's mass is the harmonic mean over directions.", "The distance to the next band is the least at one k-point, among the states within 0.1 eV of the edge.", "A density-of-states mass is that of one band with both spins which would hold as many carriers.", "The moments are held in their order, which a real crystal may have lost at 300 K. Another order, even of nearly the same energy, can halve or double a heavy mass.", "Values are capped at 50 mₑ. A heavier mass is only rough, and the interpolation's noise can make it far too light.", "In reality an actinide's 5f bands are much changed by spin–orbit coupling and by correlation, which are left out, so the figures for any edge that is made of them are only a rough guide.", "The remaining notes are on the crystal's structure and ground state.", "A partly filled 5f shell has several states in r²SCAN, and a calculation can end in one that is up to 0.1 eV per atom above the lowest, with another gap and another ranking of the magnetic orders.", "r²SCAN puts the filled 5f levels of plutonium too high and the empty ones too low, so the real gap may be much wider than r²SCAN's.", "The ground state's two gaps alone don't show whether spin–orbit coupling has inverted the bands.", "r²SCAN+rVV10 can choose the wrong magnetic order, or give one to a crystal that really has none."], "caution": "Some of these results are doubtful; see the notes after them.", "values": {"electron_mass_mₑ": 4.9, "electron_masses_by_direction_mₑ": {"along b": 2.1, "at 4° from [101]": 8.0, "at 10° from [10−1]": "over 50"}, "electron_density_of_states_mass_mₑ": 3.2, "effective_density_of_conduction_states_at_300_K_per_cm3": 1.5e+20, "conduction_bottom_at": "Γ", "distance_to_the_next_conduction_band_of_its_spin_eV": 0.0, "distance_to_the_conduction_bottom_of_the_other_spin_eV": 0.11, "hole_mass_mₑ": 1.2, "hole_masses_by_direction_mₑ": {"along b": 0.4, "at 11° from a": 16, "at 11° from the normal to the ab plane": 46}, "hole_density_of_states_mass_mₑ": 1.9, "effective_density_of_valence_states_at_300_K_per_cm3": 6.3e+19, "valence_top_at": "Γ", "distance_to_the_next_valence_band_of_its_spin_eV": 0.24, "distance_to_the_valence_top_of_the_other_spin_eV": 0.62}, "structure": {"cell": {"a": 9.158, "b": 4.259, "c": 11.56, "beta": 109.69}, "sites": [["Cs", "2e", 0.2281, 0.25, 0.2674], ["Pu", "2e", 0.6381, 0.25, 0.1535], ["Sn", "2e", 0.1377, 0.25, 0.5603], ["Se", "2e", 0.1228, 0.25, 0.7839], ["Se", "2e", 0.5906, 0.25, 0.8944], ["Se", "2e", 0.6594, 0.25, 0.4151]], "relaxed_in": "r²SCAN+rVV10", "starting_structure": "a calculated one from the Alexandria database"}, "ground_state": {"method": "r²SCAN+rVV10", "program": "dft", "energy_above_hull_meV_per_atom": 19, "magnetic_order": "ferromagnetic", "kind_of_order_is_decided_in_this_method": false}, "notes_on_the_results": {"notes": ["Electrons, whose edge lies at Γ: 2.07 mₑ along b, 7.97 at 4° from [101] and 110 at 10° from [10−1], with a harmonic mean of 4.86. Their density-of-states mass, that of one band with both spins which would hold as many carriers as all their valleys do, is 3.22 mₑ. At the edge's own wavevector, the next band of its spin lies 0.26 eV higher. Among the states within 0.1 eV of the edge, that vertical distance falls to zero. The other spin's edge lies about 0.11 eV higher.", "The gap of these bands, 0.54 eV, is well under HSE06's, 1.44, so their edges may be other states than the real ones, or have other shapes.", "The remaining notes are on the crystal's structure and ground state.", "The ground state's moments on plutonium are the spins alone, without the orbital moments that spin–orbit coupling brings. The real moments on plutonium, and their order, may be quite different, or they may vanish.", "The magnetic order is undecided, since the lowest states are too close to rank with confidence."]}, "run_times": {"this_property": ["r²SCAN+rVV10 single point with band energies, 6 runs (12 atoms, 128 k-points, spin-polarised): from 90 s (bands at 39 k-points) to 5.7 min (bands at 320 k-points) on 16 vCPUs, summing to 21 min.", "BoltzTraP2, band interpolation and Boltzmann transport (12 atoms, 11 bands, 604 irreducible k-points): 17 s on 4 vCPUs (AMD EPYC).", "Together these used 5.6 vCPU-hours."]}}